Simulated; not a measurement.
{"formula": "TaVAl2", "space_group": "I4/mmm", "property": "plasma frequency and Fermi velocity", "method": {"name": "r²SCAN", "program": "The DFT code and BoltzTraP2 26.3.1", "known_error": "In our tests on 28 metals, its plasma frequencies missed the measured ones by 13% in the median and were mostly too high, most of all in the magnets Fe and FeSn, at 1.7 and 2.6 times the measured."}, "notes": ["BoltzTraP2 interpolated the bands from 1881 irreducible k-points. The sums over the Fermi surface are at 300 K, without spin–orbit coupling. The plasma frequency is Drude's, unscreened. All electrons are taken to have one mean free path λ, which isn't calculated. Correlations that make electrons heavier are left out."], "structure": {"cell": {"a": 3.859, "c": 8.242}, "sites": [["Ta", "2a", 0, 0, 0], ["V", "2b", 0, 0, 0.5], ["Al", "4d", 0, 0.5, 0.25]], "relaxed_in": "r²SCAN", "starting_structure": "a calculated one from the Alexandria database"}, "values": {"plasma_frequency_eV": 4.82, "rms_fermi_velocity_1e5_m_per_s": 5.35, "resistivity_times_mean_free_path_1e-16_ohm_m2": 12.5, "lowest_plasma_frequency_eV": 4.15, "highest_plasma_frequency_eV": 5.94, "resistivity_times_mean_free_path_along_best_axis_1e-16_ohm_m2": 9.14, "resistivity_times_mean_free_path_along_worst_axis_1e-16_ohm_m2": 15.4}, "ground_state": {"method": "r²SCAN", "program": "dft", "energy_above_hull_meV_per_atom": 74, "magnetic_order": "none"}, "notes_on_the_results": {"notes": ["The plasma frequency is 4.15 eV in the ab plane and 5.94 along c, with a root mean square of 4.82. On their own k-mesh, these sums have 0.48 states per eV and atom at the Fermi level.", "The resistivity times λ is 15.4 × 10⁻¹⁶ Ω m² in the ab plane and 9.14 along c, with a harmonic mean of 12.5."]}, "run_times": {"this_property": ["r²SCAN single point with band energies, 6 runs (4 atoms, 800 k-points): from 8 s (bands at 114 k-points) to 12 s (bands at 725 k-points) on 4 vCPUs, summing to 61 s.", "r²SCAN single point with band energies (4 atoms, 800 k-points, bands at 1,881 k-points): 10 s on 16 vCPUs (AMD EPYC).", "BoltzTraP2, band interpolation and Boltzmann transport, 4 runs (4 atoms, 5 bands): from 8 s (114 irreducible k-points) to 33 s (1,881 irreducible k-points) on 4 vCPUs (AMD EPYC), summing to 62 s.", "Together these used 11 vCPU-minutes."]}}